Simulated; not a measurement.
{"formula": "YNiPtGa", "space_group": "P6_3mc", "property": "orbital make-up of the electronic states", "method": {"name": "r²SCAN, with Löwdin's projections of the states", "program": "our DFT code", "known_error": "In our tests on 61 crystals, our DFT code and VASP agreed within 0.05 eV on a centre and 1 point on a share nine times in ten, but another choice of orbitals often changes a share by 10 to 60% of itself, and typically moves a centre by 0.1 eV, or by 0.3 for an early metal's d and 0.7 for a metal's p."}, "notes": ["Our DFT code projects the states on free atoms' orbitals, made orthogonal by Löwdin's method, and our own script averages over energy, so counts and shares are approximate.", "A shell's centre is the mean energy of the middle 80% of its filled states, over all its element's atoms, and its marks are the means around their 10% and 90% points. Its count includes its share of the bonds, so a formally empty shell has one too.", "Energies are from the Fermi level, and states are counted down to −12 eV, or −17 for Y 4d, Ga 4s and Ga 4p. A shell may have gaps between its marks, so its centre is a mean and needn't be a level. Weight in a distant band can pull a mark far out, and the centre too.", "Densities of states are of both spins, and are converged to about 5%, except beside narrow peaks and in dips. Those at the Fermi level are averaged over about 0.1 eV, so beside a steep edge they take in its tail.", "The rest of the states lies in shells that aren't named, such as most elements' outer s, or in no orbital, as between the atoms. Most metals' empty p shells aren't projected on, so their neighbours' counts and shares take in part of that weight.", "The d shell of Y is wide enough to take in part of the neighbours' states, so its weight in the filled states and at the Fermi level can be too high.", "These states are calculated without spin–orbit coupling, which would split Pt 5d."], "values": {"filled_shells": {"Y 4d": {"electrons_per_atom": 2.0, "centre_eV": -2.72, "lower_mark_eV": -6.3, "upper_mark_eV": -0.4}, "Ni 3d": {"electrons_per_atom": 8.9, "centre_eV": -1.58, "lower_mark_eV": -3.0, "upper_mark_eV": -0.9}, "Pt 5d": {"electrons_per_atom": 9.0, "centre_eV": -3.72, "lower_mark_eV": -5.0, "upper_mark_eV": -1.8}, "Ga 4s": {"electrons_per_atom": 1.2, "centre_eV": -7.17, "lower_mark_eV": -8.9, "upper_mark_eV": -2.1}, "Ga 4p": {"electrons_per_atom": 2.4, "centre_eV": -3.34, "lower_mark_eV": -5.8, "upper_mark_eV": -0.5}}, "states_at_the_fermi_level_per_eV_per_atom": 0.58, "mean_states_per_eV_per_atom_in_ranges_from_the_fermi_level": {"−1.5 to 0 eV": 1.19, "−0.3 to 0 eV": 0.51, "0 to 0.3 eV": 0.58, "0 to 1.5 eV": 0.51}, "shares_at_the_fermi_level_percent": {"Ga 4p": 29, "Y 4d": 26, "Ni 3d": 19, "Pt 5d": 9, "Ga 4s": 2, "the rest": 16}, "states_at_the_fermi_level_per_eV_per_atom_of_its_element": {"Y 4d": 0.59, "Ni 3d": 0.45, "Pt 5d": 0.2, "Ga 4s": 0.04, "Ga 4p": 0.67}}, "structure": {"cell": {"a": 4.248, "c": 8.99}, "sites": [["Y", "2b", "1/3", "2/3", 0], ["Ni", "2b", "1/3", "2/3", 0.318], ["Pt", "2b", "1/3", "2/3", 0.6755], ["Ga", "2a", 0, 0, 0.2565]], "relaxed_in": "r²SCAN", "starting_structure": "a calculated one from the Open Quantum Materials Database"}, "ground_state": {"method": "r²SCAN", "program": "our DFT code", "energy_above_hull_meV_per_atom": 75, "magnetic_order": "none"}, "notes_on_the_results": {"notes": ["Within 1.5 eV of the Fermi level the density of states, per eV and atom and averaged over about 0.1 eV, is highest (3.49) at −1.35 eV. It stays above half of that from −1.53 to −1.18 eV, which reaches beyond those 1.5 eV. Within 1.5 eV of the Fermi level it is lowest (0.21) at +0.75 eV."]}, "run_times": {"this_property": ["Our DFT code, r²SCAN single point with density of states (8 atoms, 400 k-points, 2,592-point k-mesh for the density of states): 1.8 min on 4 vCPUs (Intel Xeon)."]}}